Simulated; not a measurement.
{"material": "amorphous SiO₂/largely crystalline HfO₂ with an oxide layer of 75% Nb and 25% La", "family": "dipole layers between amorphous silica and largely crystalline hafnia", "design": {"dopant": "Nb", "codopant": "La", "share": 25}, "added_cations_1e14_per_cm2": {"La": 1.81, "Nb": 5.44}, "method": "Learned potentials made this structure. NEP89 quenched the two films, and PET-MAD relaxed them, and then, with every mass set to 25 u, melted the middle of the stack at 5000 K, held it at 3200 K for 4.5 ps, cooled it to 1400 K in 9 ps and then to 100 K, and relaxed it. r²SCAN at 500 eV (PAW, Γ point, dipole correction) then relaxed it for up to 12 steps, towards 0.12 eV/Å. Atoms tagged 0 stayed where the potentials put them, and those tagged 2 moved as one body. The undoped stacks' and crystalline oxides' values were calculated beforehand in the DFT code, with the same PAW files. A threshold shift is the vacuum step of a blank, which is the same stack with a layer of HfO₂, less this stack's.", "check_against_measurements": "This method missed its check: for six elements, differences between mean shifts were 0.32 V off, where 0.25 was allowed and predicting no change gives 0.44. That supports a large change's direction, and not its size. The other quantities are unchecked. No measured shift was compared for Nb.", "limits": "There is no silicon channel, gate metal or fixed charge, and the layer was put at the interface by hand. The potentials have no explicit long-range electrostatics. PET-MAD's energies favour large dipoles more than r²SCAN's do, so it probably exaggerates differences between layers. The slab's free faces can set its gap. The melt's height is fixed by an assumed volume for each oxide, which the added thickness mostly repeats.", "note": "This is one small glass. Its step scatters from glass to glass by 0.6 to 1.2 V, depending on the layer, so only the mean of many is a prediction. A state's shares are as the DFT code divides it among the atoms, and another division would give other shares.", "zero_of_the_shifts": "The blank only adds HfO₂ to HfO₂, which should shift nothing, yet its vacuum step lies 0.26 ± 0.05 V from that of the stack with no layer, for an unknown cause. So the zero of these shifts is unsure by about that much, and those from the blank were mostly more negative than the measured ones. This layer's mean shift is negative from the blank and positive from the stack with no layer, so the calculation doesn't show which way it moves a threshold.", "threshold_shift_of_all_cells_V": {"mean": -0.256, "standard_error": 0.071, "cells": 127, "mean_from_the_stack_with_no_layer": 0.009}, "r2SCAN": {"vacuum_step_hafnia_less_silica_eV": -1.519, "slab_gap_eV": 3.432, "highest_filled_state_shares": {"Si": 0.03, "O": 0.93, "Hf": 0.0, "Nb": 0.01, "La": 0.02}, "lowest_empty_state_shares": {"Si": 0.01, "O": 0.32, "Hf": 0.02, "Nb": 0.65, "La": 0.0}, "threshold_shift_V": -0.008, "largest_force_left_eV_per_angstrom": 0.116, "dopants": {"La": {"effective_coordination_number": 4.41, "oxygen_bond_angstrom": 2.374, "share_of_its_oxygens_on_Si": 0.3, "share_of_its_oxygens_on_Hf": 0.2}, "Nb": {"effective_coordination_number": 4.46, "oxygen_bond_angstrom": 1.891, "share_of_its_oxygens_on_Si": 0.32, "share_of_its_oxygens_on_Hf": 0.23}}, "Si_O_Si_bridges": 43, "oxygens_on_one_Si": 10, "O_O_bonds": 0}, "structure_from_the_learned_potentials": {"cell_angstrom": [10.5, 10.5, 30.0], "elements": "Si O O O O O O O O O Si O Si O O Si Si Si O O O O Si O O O O O Si O O Si O O O Si Si O O O O O O O O Si O Si O O Si Si Si O Si Si Si Si O O Si O O Si O O O Si O O Si O O O Hf Hf Hf O O Hf Hf O O O O Hf O O O Hf O O Hf O O O Hf O O Hf Hf Hf O Hf O O O O Hf O Hf O O O Hf Hf O O O O Hf O Hf O Hf O O O O Hf O O O O O O O Hf O O O O Hf Hf Nb O O O O La O O O La O O O Nb O O Nb O O O O O O Nb Nb Nb", "tags": "10111111100010110000100100100100111111000100100010111111100011001100011121121111111122221112121212122121122122222111212221212212122211211121122211111111111111111111111111", "positions_angstrom": [[5.966, 5.498, 12.336], [1.604, 3.578, 8.729], [8.971, 1.649, 9.733], [0.358, 2.962, 10.891], [7.564, 5.637, 12.087], [8.101, 9.72, 9.955], [7.266, 0.095, 12.429], [5.279, 5.165, 10.892], [5.521, 9.681, 10.702], [5.848, 6.997, 9.092], [1.526, 3.075, 7.196], [8.261, 9.441, 5.465], [5.412, 2.843, 13.879], [1.726, 1.472, 7.131], [9.721, 7.101, 12.243], [0.334, 6.489, 13.299], [8.939, 3.014, 6.111], [4.393, 4.19, 7.138], [9.164, 0.213, 7.588], [5.529, 4.785, 6.08], [4.222, 1.438, 10.166], [5.599, 0.946, 6.294], [9.341, 0.075, 5.97], [0.347, 7.414, 14.698], [7.541, 5.536, 7.649], [2.897, 3.779, 6.533], [4.627, 2.192, 12.623], [0.413, 10.182, 5.709], [8.28, 0.438, 8.909], [1.741, 6.847, 12.489], [4.138, 5.215, 8.371], [7.196, 8.347, 6.097], [1.144, 5.462, 10.406], [7.336, 8.119, 11.761], [0.571, 0.255, 10.109], [10.19, 1.464, 10.797], [1.457, 9.507, 9.59], [5.73, 2.397, 17.327], [1.435, 9.415, 7.949], [3.192, 10.084, 6.06], [8.231, 4.339, 5.408], [9.768, 1.235, 12.299], [5.116, 2.912, 7.834], [6.744, 0.899, 8.623], [8.424, 6.743, 9.831], [7.1, 5.345, 6.09], [7.702, 2.66, 7.135], [7.386, 6.855, 8.593], [2.935, 9.69, 10.214], [7.171, 6.848, 5.41], [1.486, 3.909, 10.275], [4.648, 6.046, 9.67], [3.55, 2.151, 11.438], [6.003, 4.244, 13.349], [4.346, 10.352, 9.848], [8.342, 6.903, 11.455], [7.053, 9.584, 11.194], [1.708, 10.411, 6.692], [7.702, 8.119, 7.627], [9.097, 1.572, 5.319], [4.606, 8.023, 13.843], [3.719, 0.665, 18.904], [4.488, 10.1, 8.289], [6.295, 1.896, 7.432], [1.02, 8.066, 10.183], [8.53, 2.726, 16.103], [5.653, 8.899, 6.115], [4.717, 10.113, 6.68], [10.487, 3.394, 6.622], [2.895, 3.562, 11.031], [1.856, 6.845, 10.861], [3.391, 6.857, 10.297], [4.656, 5.924, 24.68], [1.112, 5.944, 21.022], [5.081, 5.909, 19.489], [6.095, 9.427, 23.154], [10.284, 2.517, 19.404], [2.586, 2.082, 17.141], [1.116, 9.306, 20.874], [7.69, 0.729, 20.532], [2.491, 7.634, 20.519], [2.018, 9.498, 17.067], [6.251, 0.615, 19.131], [3.643, 5.918, 20.907], [2.214, 5.926, 24.629], [0.844, 2.426, 23.148], [9.907, 9.426, 24.68], [4.98, 0.677, 22.862], [3.79, 7.432, 18.829], [5.085, 2.548, 19.266], [6.443, 9.416, 21.017], [10.229, 7.676, 22.866], [5.131, 9.355, 19.264], [4.981, 7.675, 22.867], [9.929, 9.235, 16.977], [10.23, 4.177, 22.864], [10.421, 9.212, 18.976], [2.214, 2.426, 24.622], [6.318, 7.64, 19.118], [8.761, 4.174, 24.257], [6.098, 2.426, 23.158], [7.736, 4.19, 20.591], [9.907, 5.925, 24.68], [7.767, 7.719, 20.531], [3.636, 9.368, 20.649], [4.98, 4.175, 22.866], [2.256, 0.674, 22.667], [8.239, 8.565, 14.583], [0.846, 5.927, 23.154], [2.214, 9.43, 24.627], [3.508, 4.174, 24.254], [7.465, 2.429, 24.636], [7.508, 4.171, 22.673], [8.661, 1.378, 18.615], [2.51, 4.144, 20.538], [10.263, 5.854, 19.499], [7.508, 0.681, 22.673], [3.568, 0.575, 15.075], [7.507, 7.676, 22.672], [4.655, 9.425, 24.678], [3.508, 0.674, 24.252], [6.349, 2.457, 20.959], [6.095, 5.925, 23.156], [1.07, 4.174, 19.102], [3.509, 7.674, 24.256], [7.465, 9.429, 24.627], [0.987, 9.894, 14.125], [2.258, 4.177, 22.668], [8.901, 9.594, 20.291], [8.76, 7.675, 24.256], [9.909, 2.424, 24.677], [10.229, 0.675, 22.862], [9.149, 7.494, 18.999], [1.102, 2.413, 21.008], [4.656, 2.423, 24.681], [8.923, 2.426, 20.887], [3.867, 7.436, 15.128], [2.36, 0.639, 20.513], [7.465, 5.927, 24.629], [9.1, 4.226, 19.024], [8.877, 5.924, 20.944], [2.258, 7.675, 22.672], [0.845, 9.426, 23.152], [8.761, 0.675, 24.257], [2.56, 3.195, 15.667], [3.535, 9.057, 13.067], [9.128, 0.364, 14.673], [4.764, 9.531, 17.256], [3.877, 4.271, 18.973], [9.687, 2.826, 13.881], [4.31, 3.322, 14.978], [5.207, 6.801, 12.949], [3.573, 2.379, 20.696], [2.394, 7.082, 16.664], [2.394, 1.17, 12.067], [6.347, 4.272, 19.144], [1.137, 7.481, 18.906], [7.448, 1.676, 17.087], [5.748, 9.128, 14.227], [0.06, 4.952, 13.593], [9.885, 9.151, 15.131], [7.118, 0.037, 16.303], [0.788, 0.672, 19.122], [6.384, 5.959, 21.057], [6.507, 1.773, 14.386], [1.964, 4.836, 16.176], [1.448, 2.318, 14.487], [2.55, 0.07, 13.583], [7.208, 10.313, 14.338], [3.353, 0.184, 16.99]]}, "structure_after_r2SCAN": {"cell_angstrom": [10.5, 10.5, 30.0], "elements": "Si O O O O O O O O O Si O Si O O Si Si Si O O O O Si O O O O O Si O O Si O O O Si Si O O O O O O O O Si O Si O O Si Si Si O Si Si Si Si O O Si O O Si O O O Si O O Si O O O Hf Hf Hf O O Hf Hf O O O O Hf O O O Hf O O Hf O O O Hf O O Hf Hf Hf O Hf O O O O Hf O Hf O O O Hf Hf O O O O Hf O Hf O Hf O O O O Hf O O O O O O O Hf O O O O Hf Hf Nb O O O O La O O O La O O O Nb O O Nb O O O O O O Nb Nb Nb", "tags": "10111111100010110000100100100100111111000100100010111111100011001100011121121111111122221112121212122121122122222111212221212212122211211121122211111111111111111111111111", "positions_angstrom": [[5.976, 5.4, 12.329], [1.604, 3.578, 8.729], [8.976, 1.627, 9.749], [0.367, 2.908, 10.89], [7.566, 5.6, 12.089], [8.09, 9.711, 9.951], [7.26, 0.046, 12.437], [5.3, 5.122, 10.87], [5.504, 9.68, 10.707], [5.848, 6.997, 9.092], [1.526, 3.075, 7.196], [8.261, 9.441, 5.465], [5.404, 2.738, 13.869], [1.726, 1.472, 7.131], [9.695, 7.09, 12.254], [0.299, 6.426, 13.286], [8.939, 3.014, 6.111], [4.393, 4.19, 7.138], [9.164, 0.213, 7.588], [5.529, 4.785, 6.08], [4.149, 1.407, 10.158], [5.599, 0.946, 6.294], [9.341, 0.075, 5.97], [0.32, 7.315, 14.706], [7.541, 5.536, 7.649], [2.897, 3.779, 6.533], [4.621, 2.083, 12.616], [0.413, 10.182, 5.709], [8.28, 0.438, 8.909], [1.712, 6.784, 12.489], [4.138, 5.215, 8.371], [7.196, 8.347, 6.097], [1.127, 5.421, 10.412], [7.295, 8.081, 11.735], [0.558, 0.204, 10.127], [10.188, 1.423, 10.814], [1.447, 9.467, 9.589], [5.596, 2.147, 17.378], [1.435, 9.415, 7.949], [3.192, 10.084, 6.06], [8.231, 4.339, 5.408], [9.767, 1.188, 12.316], [5.116, 2.912, 7.834], [6.744, 0.899, 8.623], [8.423, 6.723, 9.831], [7.1, 5.345, 6.09], [7.702, 2.66, 7.135], [7.386, 6.855, 8.593], [2.926, 9.632, 10.217], [7.171, 6.848, 5.41], [1.483, 3.87, 10.285], [4.657, 6.028, 9.673], [3.509, 2.092, 11.462], [6.04, 4.114, 13.308], [4.321, 10.327, 9.846], [8.324, 6.876, 11.454], [7.037, 9.559, 11.181], [1.708, 10.411, 6.692], [7.702, 8.119, 7.627], [9.097, 1.572, 5.319], [4.599, 7.902, 13.854], [3.601, 0.418, 18.958], [4.488, 10.1, 8.289], [6.295, 1.896, 7.432], [1.015, 8.018, 10.172], [8.435, 2.59, 16.164], [5.653, 8.899, 6.115], [4.717, 10.113, 6.68], [10.487, 3.394, 6.622], [2.875, 3.52, 11.074], [1.847, 6.799, 10.86], [3.389, 6.808, 10.318], [4.565, 5.658, 24.731], [1.015, 5.694, 21.062], [4.986, 5.649, 19.545], [6.004, 9.161, 23.204], [10.181, 2.258, 19.461], [2.576, 1.905, 17.182], [1.01, 9.042, 20.923], [7.582, 0.475, 20.577], [2.391, 7.382, 20.564], [1.936, 9.344, 17.076], [6.134, 0.359, 19.19], [3.552, 5.67, 20.96], [2.123, 5.66, 24.68], [0.753, 2.16, 23.199], [9.815, 9.16, 24.731], [4.889, 0.411, 22.913], [3.702, 7.194, 18.882], [4.971, 2.283, 19.327], [6.341, 9.154, 21.066], [10.138, 7.41, 22.916], [5.028, 9.098, 19.312], [4.89, 7.409, 22.918], [9.829, 9.058, 17.024], [10.139, 3.911, 22.915], [10.315, 8.96, 19.014], [2.123, 2.161, 24.672], [6.225, 7.385, 19.171], [8.669, 3.909, 24.308], [6.006, 2.16, 23.209], [7.642, 3.933, 20.639], [9.815, 5.66, 24.731], [7.672, 7.469, 20.574], [3.533, 9.113, 20.696], [4.889, 3.909, 22.917], [2.165, 0.408, 22.717], [8.248, 8.455, 14.546], [0.754, 5.661, 23.205], [2.123, 9.164, 24.678], [3.417, 3.908, 24.305], [7.374, 2.163, 24.687], [7.417, 3.906, 22.724], [8.529, 1.166, 18.654], [2.408, 3.886, 20.592], [10.167, 5.601, 19.539], [7.417, 0.415, 22.724], [3.491, 0.44, 15.089], [7.416, 7.41, 22.723], [4.564, 9.159, 24.728], [3.417, 0.408, 24.303], [6.249, 2.2, 21.011], [6.003, 5.659, 23.207], [0.969, 3.902, 19.163], [3.418, 7.408, 24.306], [7.374, 9.163, 24.678], [0.973, 9.784, 14.144], [2.167, 3.912, 22.718], [8.792, 9.348, 20.326], [8.668, 7.409, 24.307], [9.817, 2.159, 24.728], [10.138, 0.409, 22.913], [9.057, 7.248, 19.051], [1.002, 2.149, 21.062], [4.564, 2.157, 24.731], [8.826, 2.16, 20.946], [3.839, 7.339, 15.136], [2.252, 0.382, 20.561], [7.374, 5.661, 24.68], [8.999, 3.971, 19.084], [8.787, 5.67, 20.984], [2.166, 7.41, 22.722], [0.754, 9.16, 23.203], [8.669, 0.41, 24.307], [2.572, 3.053, 15.72], [3.534, 8.918, 13.046], [9.112, 0.249, 14.705], [4.684, 9.327, 17.297], [3.778, 4.009, 19.05], [9.632, 2.756, 13.92], [4.3, 3.223, 14.962], [5.202, 6.667, 12.988], [3.469, 2.116, 20.76], [2.384, 6.941, 16.698], [2.365, 1.108, 12.109], [6.252, 4.007, 19.194], [1.05, 7.246, 18.93], [7.351, 1.516, 17.117], [5.743, 9.007, 14.225], [-0.003, 4.894, 13.572], [9.874, 9.034, 15.168], [7.067, -0.105, 16.293], [0.68, 0.423, 19.171], [6.291, 5.696, 21.104], [6.476, 1.662, 14.411], [1.985, 4.682, 16.276], [1.378, 2.287, 14.565], [2.544, -0.081, 13.566], [7.208, 10.198, 14.327], [3.298, 0.007, 17.017]]}, "run_times": ["melt and quench of 2 cells with the learned potential PET-MAD, 64 runs (170 atoms): 2,543 to 5,488 s each on 4 vCPUs (AMD EPYC, Intel Xeon).", "r²SCAN relaxation, 128 runs (170 atoms): 110 to 845 s each on 16 vCPUs (AMD EPYC, Intel Xeon).", "HSE06 single point, 4 runs (170 atoms): 463 to 545 s each on 16 vCPUs (AMD EPYC)."]}